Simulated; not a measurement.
{"formula": "NpCo2", "space_group": "R3m", "property": "optical response and colour of a metal", "method": {"name": "r²SCAN", "program": "dft", "known_error": "In our tests on 21 metals, its reflectance near 633 nm missed the measured one by 4 percentage points in the median, but by 19 to 28 in copper, TiN and AuAl₂, and in an earlier test by 38 in VN."}, "notes": ["The spectrum is that of independent particles, without local fields or spin–orbit coupling. The free electrons' damping isn't calculated, but taken as 0.1 eV. The transitions between bands are smeared by 0.1 eV, and their lifetimes, which would smooth peaks and dips, are left out.", "A reflectance is a flat surface's at normal incidence, and the colour is that of its mirror reflection in daylight. They and ε are means over polarisations. The film is free-standing and has that mean ε, and the sunlight is AM1.5G. The sphere is far smaller than the wavelength, and a value for a range is a mean over photon energy.", "These are the figures of the magnetic order that is given, and can change much with that order. The plasma energy and colour can be far off if the moments are false. Correlation, which makes the electrons of a narrow f band heavier, is left out, so the real plasma energies are probably lower. r²SCAN misplaces the f levels of Np, so the transitions from or to them are unreliable.", "The lowest plasmon is taken as the first energy at which ε₁ rises through zero with an ε₂ under 2, or under 5 if that zero is sharp. The strongest peak of energy loss can lie far higher. Over 8 eV ε₁ often grazes zero, so the plasmon can be many eV wide, and another zero could have counted. Its energy hasn't been tested against measurement.", "The remaining notes are on the crystal's structure and ground state.", "r²SCAN puts the magnetic metals Cr, Fe and Co too low in energy beside many of their compounds, so one that has been made can seem unstable, most of all where that element is among its competing phases.", "A partly filled 5f shell has several states in r²SCAN, and a calculation can end in one that is up to 0.1 eV per atom above the lowest, with another gap and another ranking of the magnetic orders. In our tests, r²SCAN's volumes for metals with moments on uranium, plutonium or americium ran from 6% too small to 15% too large. An order of the 5f electrons can distort a crystal far more here than it really does: in our tests it strained a cubic one by 3.5%.", "The ground state's moments on neptunium are the spins alone, without the orbital moments that spin–orbit coupling brings. The real moments on neptunium, and their order, may be quite different, and in many such metals they vanish.", "DFT can miss strong correlation in the 5f bands of neptunium, so the real states at the Fermi level may be quite different.", "r²SCAN can give a metal moments that are too large, or that the real one lacks, and can choose the wrong order."], "caution": "The crystal's structure or ground state is in some doubt; see the notes after the results.", "values": {"unscreened_plasma_energy_of_free_electrons_eV": 1.23, "polarisation_of_plasmon_and_onset": "none, as they are those of the mean ε", "lowest_plasmon_eV": 11.1, "interband_onset_eV": null, "reflectance_percent": {"450 nm": 57, "550 nm": 58, "633 nm": 59, "650 nm": 60}, "permittivity_at_633_nm": {"ε1": 2.9, "ε2": 32}, "interband_ε2": {"0.5 eV": 95, "0.75 eV": 71, "1 eV": 56, "1.25 eV": 48, "1.5 eV": 38, "2 eV": 31, "3 eV": 26, "5 eV": 11}, "colour_CIELAB": {"L*": 81, "a*": 1, "b*": 1, "C*": 1}, "sunlight_absorbed_by_an_opaque_piece_percent": 38, "daylight_through_a_10_nm_film_percent": 15, "width_of_hyperbolic_range_eV": 0.0, "absorption_of_a_small_sphere_in_water_um2_per_um3": {"400 to 700 nm": 9.4, "700 to 1350 nm": 3.4}, "mean_interband_ε2_from_800_to_2500_nm": 60}, "structure": {"cell": {"a": 4.843, "c": 13.175}, "sites": [["Np", "3a", 0, 0, 0], ["Np", "3a", 0, 0, 0.2412], ["Co", "3a", 0, 0, 0.6144], ["Co", "9b", 0.1667, 0.8333, 0.4513]], "relaxed_in": "r²SCAN", "starting_structure": "a measured one from the Crystallography Open Database"}, "ground_state": {"method": "r²SCAN", "program": "dft", "energy_above_hull_meV_per_atom": 2, "magnetic_order": "antiferromagnetic"}, "notes_on_the_results": {"notes": ["The free electrons' plasma energy is 1.23 eV (1.2 across c and 1.3 along c). With the transitions between bands, the lowest plasmon lies at 11.10 eV, where the mean ε₁ rises through zero and ε₂, with the free electrons' part, is 1.9.", "The mean ε₂ of the transitions between bands is already over 1 at 0.3 eV, the lowest energy that is looked at, so no onset is given. A clear window, in which it stays under 1 just above the plasmon, is looked for only where the plasmon lies under 5 eV.", "The absorption of a small sphere of it in water has no strong, clear peak between 0.5 and 5 eV, but rises to 50 μm² per μm³ by 5 eV. The sphere's plasmon needs ε₁ near −3.5 and a small ε₂.", "From 2.33 eV to 2.66 eV, ε₁ is negative for one polarisation and positive for another, and that is the widest of several such stretches. But to count as hyperbolic it has to be larger in size than ε₂ in both, and no such range is 0.05 eV wide. Within that stretch it comes nearest at 2.48 eV, where ε is 2.3 + 28i across c and −1.9 + 23i along c.", "The remaining notes are on the crystal's structure and ground state.", "The crystal's relaxation began in space group Fd-3m with 6 atoms in the primitive cell, and didn't keep that symmetry.", "Against the structure on which the magnetic orders were first compared, the lowest one's relaxation strains the crystal by up to 7.2% and shifts atoms by up to 0.08 Å."]}, "run_times": {"this_property": ["r²SCAN single point with independent-particle optics (12 atoms, 512 k-points, 143 empty bands, spin-polarised): 49 min on 16 vCPUs (AMD EPYC)."]}}